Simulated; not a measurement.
{"property": "core-level binding energies and their shifts (XPS)", "surface": "α-cristobalite SiO₂(101) with 4.9 single silanols per nm²", "species": "What this step leaves on the surface.", "step": "Oxidant's insertion, on α-cristobalite SiO₂(101) with 4.9 single silanols per nm²: first YCp₃ binds at O–H and loses Cp as CpH; and in this step O₃ adds across a C–C bond of the grafted group's Cp", "equation": "O–Y(C₅H₅)₂* + O₃ → O–Y(C₅H₅)(C₅H₅O₃)*", "notation": "A star marks what is bound to the surface. The atoms before a grafted atom count the surface's hydrogens that its ligands have taken, and it may be bonded to more. Cp is cyclopentadienyl.", "molecules": ["YCp₃, tris(cyclopentadienyl)yttrium", "O₃, ozone"], "structure_from": "r²SCAN+rVV10 in our DFT code relaxed it, after a search with a learned potential. In that functional the step's energy is -1.17 eV, where a negative one is downhill. That doesn't show that the step occurs, and the product may have lower forms.", "series": ["Core levels after a step on α-cristobalite SiO₂(101) with 4.9 single silanols per nm²: first M(C₅H₅)₃ binds at O–H and loses Cp as CpH; and in this step O₃ adds across a C–C bond of the grafted group's Cp, changing the central atom M", "Core levels after a step on α-cristobalite SiO₂(101) with 4.9 single silanols per nm²: first YL₃ binds at O–H and loses L as HL; and in this step O₃ adds across a C–C bond of the grafted group's L, changing the ligand L"], "slab": "The slab was cut from the bulk crystal, with two sheets of tetrahedra. Its lowest layers are held at the bulk's places, and their cut bonds are capped with H. Its top was annealed with the learned potential PET-MAD-S 1.6, and r²SCAN+rVV10 then chose among several forms. Here its cell has 67 O, 32 Si, 25 H, Y and 10 C in all, on 1.63 nm², which makes 0.61 of the added species per nm².", "definition": "A binding energy is the energy that takes one electron out of that atom's core shell, with the other electrons relaxed and the nuclei held, as in the main line of an X-ray photoelectron spectrum (XPS). It counts from the clean face's vacuum level, with the substrate's own lines held where they are on the clean face, as spectra are aligned in practice. A measured spectrum counts from the sample's Fermi level, and so lies several eV lower, so it's the distances between the lines here, the substrate's included, that compare with one. A shift is this line less the other, so that a positive one is a higher binding energy. Its initial-state part is the change in the depth of the shell's Kohn–Sham level without a hole, and its final-state part is the rest, which is negative where the hole is better screened. Satellites, multiplets and vibrations are left out.", "method": "Plane-wave PAW DFT in VASP 6.6.1, in r²SCAN, HSE06 and PBEsol, all on that one structure, with a cutoff of 450 eV, real-space projectors, Gaussian smearing of 0.05 eV, the Γ point, and the Coulomb kernel cut off across the vacuum. The PAW files are O, Si_GW, H, Y_sv and C. Each energy is the difference of two self-consistent total energies, with and without the hole (ΔSCF). The hole is spherical and has no spin, and the rest of the core is frozen. The runs have no spin. The electron leaves the slab. Our own classical correction turns the thin slab, with a hole in every cell, into a thick solid with one hole. It treats the hole as a charge in a layered dielectric (after Komsa and Pasquarello, Phys. Rev. Lett. 110, 095505, 2013), whose permittivity is the slab's own answer to a field in r²SCAN. With a hole the bands' fillings are held, with few or no empty bands, so VASP's warnings of too few bands and of their order are expected. The energy is minimised until a step gains under 3 meV, or for at most 16 steps (twice, if those still gain over 30), in PBEsol from the ground state's orbitals, and then in each other functional from the last one's. That aims at the state which grows out of the ground state, though where the hole pulls an empty level down, electrons can drift into it. Charges are Bader's, from critic2, and count the hole's own. They're only a rough guide to a shift, since a hole makes its atom's basin swell, and the border between two atoms of one element moves easily. So a species' gain of Bader electrons overstates what the hole draws from the slab, most of all where its atom is bonded to the surface. A bond here is a distance within about 0.4 Å of the sum of two covalent radii.", "scale": "The calculation gives only differences, so each functional is made to match one measured line of each element, which no shift depends on: Y 3d5/2 at 155.8 eV from the Fermi level in yttrium (as given by the X-Ray Data Booklet), with HSE06 made to match r²SCAN on YCp3 gas instead; O 1s at 539.9 eV in H2O gas (as given by Ozaki et al., 2016); C 1s at 290.84 eV in CH4 gas (as given by Wang and Chong, 2025); Si 2p3/2 at 107.1 eV in SiH4 gas (our estimate from the 107.3 eV that Ozaki et al., 2016 give for Si 2p, which we take for the doublet's centre). ", "known_errors": "Our lab check was on OH, water and small molecules on oxides, half of them on TiO₂. r²SCAN missed 14 measured shifts between two lines of one element in one sample by 0.30 eV on average, or 11% of their mean size (HSE06 by 0.31 eV and PBEsol by 0.29 eV), and by 1.1 at most, and had the right sign in 14 of the 14 of 0.2 eV or more. It missed 4 distances between lines of unlike elements by 0.34 eV on average, or 0.16% (HSE06 by 0.26 eV and PBEsol by 0.53 eV), and by 0.5 at most. That met our own marks. It had no case like this one, with such a species on this sort of substrate, so these values' errors may be larger. A transition metal's own line in a compound is less sure: r²SCAN missed 6 measured shifts of Ti, Cr, Fe and Co between gases by 0.45 eV on average, or 18% (HSE06 by 0.30 eV). The scale of Y is set in a metallic crystal, and carries over to other materials less well. On such scales r²SCAN's binding energies of gases were off from measurements by -0.1 to +0.1 eV for Sn, -1.2 to -0.3 eV for Ti, -1.1 to -0.3 eV for Cr, +0.3 to +0.4 eV for Fe and +0.2 to +0.9 eV for Co (at most 0.3%), and no other element was tested. A distance between such a line and another element's has that error too, and shifts between like compounds should be surer. On the molecules by which we chose the PAW files, r²SCAN's shifts differed on average from those of all-electron PySCF, whose whole core relaxes, by 0.01 eV for Y (1%; 3 molecules; 0.03 eV in the final-state part alone), 0.03 eV for O (2%; 8 molecules; 0.05 eV in the final-state part alone), 0.05 eV for C (1%; 10 molecules; 0.03 eV in the final-state part alone) and 0.18 eV for Si (7%; 6 molecules; 0.11 eV in the final-state part alone). In tests on a few insulators and semiconductors, a line moved by 0.03 eV on average and 0.16 at most with the holes twice as far apart, at the same coverage (21 holes, in PBEsol); by 0.03 eV on average and 0.10 at most with a thicker slab (9 holes, in PBEsol); by 0.01 eV on average and 0.08 at most with a finer k-mesh (15 holes, in PBEsol); by 0.03 eV on average and 0.13 at most with a cutoff of 600 eV and exact projectors (9 holes, in r²SCAN). Between our thin slabs of one compound, the distance of the substrate's own lines from each other varies by up to about 0.4 eV (0.7 in SrTiO₃). No shift of a surface species from a free molecule was checked against measurements, and such a one also has the error of the face's vacuum level. The lines are for this coverage, and include the field of the species in the other cells. In three PBEsol tests outside metals, a quarter of the coverage moved a line by 0.14 to 0.37 eV, or 14 to 27% of the species' change to the vacuum level. A line also depends on its structure: bonds 0.02 Å shorter moved one molecule's Hf 4f by 0.22 eV.", "substrate": {"about": "Its own lines are of a hole on one atom near the clean slab's middle, which is only 4 Å under its outermost atoms, moved by their initial-state shifts to the mean of that element's atoms there.", "binding_energy_eV": {"Si 2p3/2": {"r²SCAN": 108.64, "HSE06": 108.69, "PBEsol": 108.4}, "O 1s": {"r²SCAN": 537.97, "HSE06": 537.95, "PBEsol": 537.94}}, "electronic_permittivity_in_the_slab's_middle_in_r²SCAN": 2.2, "change_of_the_vacuum_level_from_the_clean_face's_in_r²SCAN_eV": -0.09}, "lines": [{"line": "Y 3d5/2", "atom": "Y1", "which_is": "Y in C10H10O3Y, bonded to 8 C, and to 2 O of the surface", "atoms_like_it_with_itself": 1, "bond_lengths_ang": {"C": "2.58 to 2.67", "surface O": [2.15, 2.45]}, "height_over_the_clean_face's_outermost_heavy_atom_ang": 1.4, "binding_energy_eV": {"r²SCAN": 162.49, "HSE06": 162.57, "PBEsol": 162.33}, "shifts": [{"from": "free YCp3's Y bonded to 15 C", "eV": {"r²SCAN": -0.17, "HSE06": -0.09, "PBEsol": -0.21}, "initial-state_part_in_r²SCAN_eV": 0.15, "final-state_part_in_r²SCAN_eV": -0.32}], "in_r²SCAN": {"bader_charge_without_and_with_the_hole_e": [2.04, 2.15], "species'_gain_of_bader_electrons_with_the_hole": 0.19, "correction_for_the_hole's_images_already_included_eV": 2.26}}, {"line": "O 1s", "atom": "O2", "which_is": "O in C10H10O3Y, bonded to O and C", "atoms_like_it_with_itself": 2, "bond_lengths_ang": {"O": [1.43], "C": [1.45]}, "height_over_the_clean_face's_outermost_heavy_atom_ang": 1.4, "doubt": "Its energy was slow to settle, probably as electrons drifted into a level that the hole pulls down. So every functional's value may include some or all of that transfer, and a measured line may be split, or lie higher. ", "binding_energy_eV": {"r²SCAN": 538.8, "HSE06": 538.94, "PBEsol": 538.84}, "shifts": [{"from": "the substrate's own line", "eV": {"r²SCAN": 0.83, "HSE06": 0.99, "PBEsol": 0.9}, "initial-state_part_in_r²SCAN_eV": 1.46, "final-state_part_in_r²SCAN_eV": -0.63}, {"from": "free O3's O bonded to O", "eV": {"r²SCAN": -2.95, "HSE06": -2.81, "PBEsol": -2.94}, "initial-state_part_in_r²SCAN_eV": -1.12, "final-state_part_in_r²SCAN_eV": -1.83}], "in_r²SCAN": {"bader_charge_without_and_with_the_hole_e": [-0.51, -0.28], "species'_gain_of_bader_electrons_with_the_hole": 0.07, "range_of_the_like_atoms'_initial-state_shifts_from_this_one_eV": [0.0, 0.13], "correction_for_the_hole's_images_already_included_eV": 2.24}}, {"line": "C 1s", "atom": "C3", "which_is": "C in C10H10O3Y, bonded to H, O and 2 C", "atoms_like_it_with_itself": 2, "bond_lengths_ang": {"H": [1.09], "O": [1.45], "C": [1.51, 1.58]}, "height_over_the_clean_face's_outermost_heavy_atom_ang": 1.2, "binding_energy_eV": {"r²SCAN": 291.7, "HSE06": 291.85, "PBEsol": 291.7}, "shifts": [{"from": "free YCp3's C bonded to H, 2 C and Y", "eV": {"r²SCAN": 2.05, "HSE06": 2.14, "PBEsol": 1.94}, "initial-state_part_in_r²SCAN_eV": 2.3, "final-state_part_in_r²SCAN_eV": -0.25}], "in_r²SCAN": {"bader_charge_without_and_with_the_hole_e": [0.42, -0.6], "species'_gain_of_bader_electrons_with_the_hole": 0.08, "range_of_the_like_atoms'_initial-state_shifts_from_this_one_eV": [0.0, 0.07], "correction_for_the_hole's_images_already_included_eV": 2.22}}, {"line": "O 1s", "atom": "O4", "which_is": "O in C10H10O3Y, bonded to 2 O", "atoms_like_it_with_itself": 1, "bond_lengths_ang": {"O": [1.43, 1.44]}, "height_over_the_clean_face's_outermost_heavy_atom_ang": 2.4, "doubt": "Its energy was slow to settle, probably as electrons drifted into a level that the hole pulls down. So every functional's value may include some or all of that transfer, and a measured line may be split, or lie higher. ", "binding_energy_eV": {"r²SCAN": 539.9, "HSE06": 540.13, "PBEsol": 539.93}, "shifts": [{"from": "the substrate's own line", "eV": {"r²SCAN": 1.93, "HSE06": 2.18, "PBEsol": 1.99}, "initial-state_part_in_r²SCAN_eV": 2.66, "final-state_part_in_r²SCAN_eV": -0.73}, {"from": "free O3's O bonded to 2 O", "eV": {"r²SCAN": -7.39, "HSE06": -7.39, "PBEsol": -7.32}, "initial-state_part_in_r²SCAN_eV": -4.93, "final-state_part_in_r²SCAN_eV": -2.46}], "in_r²SCAN": {"bader_charge_without_and_with_the_hole_e": [-0.06, 0.01], "species'_gain_of_bader_electrons_with_the_hole": 0.08, "correction_for_the_hole's_images_already_included_eV": 2.25}}, {"line": "C 1s", "atom": "C5", "which_is": "C in C10H10O3Y, bonded to H, 2 C and Y", "atoms_like_it_with_itself": 7, "bond_lengths_ang": {"H": [1.08], "C": [1.41, 1.42], "Y": [2.61]}, "height_over_the_clean_face's_outermost_heavy_atom_ang": 1.8, "binding_energy_eV": {"r²SCAN": 289.51, "HSE06": 289.6, "PBEsol": 289.59}, "shifts": [{"from": "free YCp3's C bonded to H, 2 C and Y", "eV": {"r²SCAN": -0.14, "HSE06": -0.11, "PBEsol": -0.18}, "initial-state_part_in_r²SCAN_eV": 0.37, "final-state_part_in_r²SCAN_eV": -0.51}], "in_r²SCAN": {"bader_charge_without_and_with_the_hole_e": [-0.18, -1.28], "species'_gain_of_bader_electrons_with_the_hole": 0.09, "range_of_the_like_atoms'_initial-state_shifts_from_this_one_eV": [-0.28, 0.03], "correction_for_the_hole's_images_already_included_eV": 2.27}}, {"line": "C 1s", "atom": "C6", "which_is": "C in C10H10O3Y, bonded to H, 2 C and Y", "atoms_like_it_with_itself": 1, "bond_lengths_ang": {"H": [1.08], "C": [1.4, 1.4], "Y": [2.64]}, "height_over_the_clean_face's_outermost_heavy_atom_ang": 3.3, "binding_energy_eV": {"r²SCAN": 290.29, "HSE06": 290.51, "PBEsol": 290.27}, "shifts": [{"from": "free YCp3's C bonded to H, 2 C and Y", "eV": {"r²SCAN": 0.64, "HSE06": 0.8, "PBEsol": 0.51}, "initial-state_part_in_r²SCAN_eV": 1.07, "final-state_part_in_r²SCAN_eV": -0.43}], "in_r²SCAN": {"bader_charge_without_and_with_the_hole_e": [-0.2, -1.24], "species'_gain_of_bader_electrons_with_the_hole": 0.09, "correction_for_the_hole's_images_already_included_eV": 2.3}}, {"line": "O 1s", "atom": "O7", "which_is": "surface O bonded to H and Si, and to Y of the species", "atoms_like_it_with_itself": 1, "bond_lengths_ang": {"H": [0.98], "Si": [1.67], "species Y": [2.45]}, "hydrogen_bonds": ["donated to O, 2.14 Å from the H"], "height_over_the_clean_face's_outermost_heavy_atom_ang": -0.1, "binding_energy_eV": {"r²SCAN": 539.18, "HSE06": 539.18, "PBEsol": 539.07}, "shifts": [{"from": "the substrate's own line", "eV": {"r²SCAN": 1.21, "HSE06": 1.23, "PBEsol": 1.12}, "initial-state_part_in_r²SCAN_eV": 1.11, "final-state_part_in_r²SCAN_eV": 0.1}], "in_r²SCAN": {"bader_charge_without_and_with_the_hole_e": [-1.49, -0.92], "correction_for_the_hole's_images_already_included_eV": 2.1}}, {"line": "O 1s", "atom": "O8", "which_is": "surface O bonded to Si, and to Y of the species", "atoms_like_it_with_itself": 1, "bond_lengths_ang": {"Si": [1.59], "species Y": [2.15]}, "height_over_the_clean_face's_outermost_heavy_atom_ang": -0.3, "binding_energy_eV": {"r²SCAN": 536.1, "HSE06": 536.05, "PBEsol": 536.16}, "shifts": [{"from": "the substrate's own line", "eV": {"r²SCAN": -1.87, "HSE06": -1.9, "PBEsol": -1.79}, "initial-state_part_in_r²SCAN_eV": -1.17, "final-state_part_in_r²SCAN_eV": -0.7}], "in_r²SCAN": {"bader_charge_without_and_with_the_hole_e": [-1.55, -0.87], "correction_for_the_hole's_images_already_included_eV": 2.1}}], "agreement_of_the_functionals": {"shifts_whose_sign_they_agree_on": 9, "shifts_whose_sign_they_disagree_on": 0, "other_shifts_within_0.1_eV_of_zero_in_one_or_more": 1, "their_mean_span": "0.15 eV, or 8% of the shifts' mean size"}, "clean_face's_top_atoms'_binding_energies_in_r²SCAN_eV": ["O bonded to H and Si, 0.3 Å deep: 538.52", "O bonded to 2 Si, 1.3 Å deep: 538.13", "O bonded to 2 Si, 1.9 Å deep: 538.04", "O bonded to 2 Si, 2.9 Å deep: 537.98"], "structure": {"about": "In Å, with z along the outward normal. The atoms with lines are numbered, and the rest of the species and the slab's nearest atoms follow.", "cell_ang": [[12.857, 0.0, 0.0], [-2.052, 12.692, 0.0], [0.0, 0.0, 23.0]], "atoms": ["Y1 0.00 0.00 0.00", "O2 -0.07 -4.50 -0.03", "C3 -0.10 -3.06 -0.17", "O4 -1.00 -4.73 1.03", "C5 0.55 2.52 0.41", "C6 -0.14 -1.88 1.84", "O7 1.95 -0.06 -1.48", "O8 -1.31 0.00 -1.70", "C 0.74 -2.32 0.84", "C -1.59 -2.70 0.20", "C -1.45 -1.77 1.37", "H 1.77 -2.61 1.01", "H 0.15 -2.91 -1.22", "H -2.21 -2.38 -0.63", "H -2.30 -1.47 1.97", "H 0.19 -1.51 2.81", "C 1.15 1.14 2.13", "C -0.24 1.39 2.23", "C -0.61 2.24 1.17", "C 1.63 1.84 1.00", "H 1.74 0.53 2.80", "H -0.90 1.01 3.00", "H -1.60 2.65 1.00", "H 0.60 3.18 -0.45", "H 2.65 1.85 0.65", "O -2.15 -4.00 0.56", "H 2.28 -0.98 -1.52", "Si -1.57 -0.65 -3.14", "Si 2.24 0.82 -2.87", "H -2.89 -5.45 -0.56", "H -1.67 2.38 -1.43", "O 2.51 -3.08 -1.82", "O -0.69 -2.00 -3.34", "O -1.87 3.32 -1.46", "O 0.66 -4.18 -3.42", "O 2.46 -0.28 -4.03", "O 0.91 1.68 -3.15", "O -1.11 0.39 -4.32", "O -3.10 -1.13 -3.42", "O 3.51 1.80 -2.74", "Si -0.81 -3.57 -3.70", "O -1.88 -4.31 -2.74", "O -3.28 -5.98 -1.27", "O -0.18 5.07 -2.69", "Si 2.22 -3.87 -3.23", "H 3.42 -3.18 -1.48", "Si -1.47 4.10 -2.83", "Si -0.25 1.74 -4.30", "O 4.65 -1.42 -3.19", "Si 3.52 -1.46 -4.34"]}, "run_times": ["the ground state of a slab in VASP, in PBEsol and then r²SCAN and then HSE06, with its answer to a field (135 atoms): 1,451 s on 16 vCPUs (Intel Xeon).", "a core hole of a slab in VASP, in PBEsol and then r²SCAN and then HSE06, 8 runs (135 atoms): 870 to 1,654 s each on 16 vCPUs (AMD EPYC, Intel Xeon)."]}